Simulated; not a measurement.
{"formula": "TeO2", "space_group": "Fdd2", "property": "point defect", "of": {"defect": "interstitial Te"}, "method": {"name": "r²SCAN supercell at one k-point, searched from several starting structures in PBEsol, corrected for its size, and set against HSE06's band edges", "program": "VASP 6.6.1, with our DFT code for the band edges and the permittivity, and pydefect 0.10.1 for the correction"}, "notes": ["Charges from +4 to −2 were calculated, in a supercell of 54 atoms whose images lie 10.0 Å apart. There, at one mean-value k-point, away from Γ, VASP relaxed 18 defect structures with PBEsol, and then, with r²SCAN, the best at each charge that the defect held. A relaxation stops, often at its first step in the second functional, once it is predicted to gain under 4 meV more in the first or 8 meV in the second, and that gain is counted. One that runs out of steps may have up to 50 meV left. The size correction (after Kumagai and Oba) uses a static permittivity of 5 to 28 by axis.", "The band edges are HSE06's, by our DFT code, 4.4 eV apart. Aligned by the mean electrostatic potential, HSE06's valence-band top lies 0.55 eV below r²SCAN's, and its conduction-band bottom 0.31 eV above r²SCAN's, whose gap is 3.54 eV with the supercell's settings. These values leave out spin–orbit coupling, which narrows the ground state's gap by 0.04 eV. Unless it is said below, a deep level stays put while those edges move, so its depth changes by that edge's shift.", "Each charge's spin was chosen at a k-point that splits degenerate levels, and in PBEsol unless another came close there, so a higher one may be the true one. Only the nearest neighbours are listed, so longer bonds may be left out.", "The remaining notes are on the crystal's structure and ground state.", "The gap in r²SCAN is typically 20 to 30% too narrow, by our tests."], "caution": "Some of these results are doubtful; see the notes after them.", "structure": {"cell": {"a": 8.207, "b": 10.389, "c": 4.496}, "sites": [["Te", "8a", 0, 0, 0], ["O", "16b", 0.1015, 0.1879, 0.9641]], "relaxed_in": "r²SCAN", "starting_structure": "a calculated one from the Alexandria database"}, "values": {"stable_charges": null, "transition_levels": null, "formation_energy_with_fermi_level_at_valence_band_top_eV": null, "formation_energy_with_fermi_level_in_mid_gap_eV": null}, "ground_state": {"method": "r²SCAN", "program": "our DFT code", "energy_above_hull_meV_per_atom": 15, "magnetic_order": "none"}, "notes_on_the_results": {"notes": ["The defect's levels aren't settled, since at a charge of −2 the whole cell rearranged. Started from the same rearrangement, the perfect supercell gains nothing that matters in PBEsol, so the rearrangement is the defect's own, and reaches too far for this cell.", "The study goes on without counting those runs of the defect, so none of the numbers below is settled. That leaves no calculated state at a charge of −2, though one there may be stable. It may lie far lower, so any formation energy below may be far too high, and any charge beyond those that were calculated is a guess. As the Fermi level rises through the gap, the defect's charge goes from +4 to 0, then −1. (+4/0) lies 2.13 eV above the valence-band top and 2.27 eV below the conduction-band bottom. It takes more than one electron at once (negative U), and there the charge +3 lies 0.37 eV higher, +2 lies 0.02 eV higher and +1 lies 0.49 eV higher. (0/−1) lies 3.70 eV above the valence-band top and 0.70 eV below the conduction-band bottom.", "At a charge of +4, it has 4 O at 1.92 to 2.07 Å, and one Te atom has moved 1.0 Å away from it. At a charge of 0, it has 2 O at 2.00 to 2.37 Å, and one O atom has moved 1.3 Å away from it. At a charge of −1, with one unpaired electron and 40% of the atoms' spin on one Te, it has 1 O at 2.00 Å, and one O atom has moved 1.4 Å away from it.", "Formation energy, not settled: 3.02 eV with the Fermi level in mid-gap (−5.48 eV at the valence-band top and 2.32 eV at the conduction-band bottom), under the conditions of growth that favour the defect most, with a chemical potential, counted from the element at 0 K, of 0.00 eV for Te, in equilibrium with elemental Te. Under the conditions that favour it least, it costs 0.93 eV more. Where the energy is below zero, the defect would form until it had moved the Fermi level.", "At a charge of +3 the defect can capture a hole from the valence-band top, which frees 2.50 eV. Its luminescence isn't settled, since its levels aren't, so these numbers are only for information. The atoms then move, by 4.9 amu^½ Å in mass-weighted distance, and give 1.16 eV to phonons, so the emission peaks at 1.34 eV. Of that relaxation, 0.53 eV is the correction for the cell's size, mostly for the ions' polarisation beyond it. The motion and its forces are only those within the cell. By the forces that set off that motion, the phonons' mean energy is 48 meV, and so the Huang–Rhys factor is 24. That makes the band 0.56 eV wide at half its height in the cold, and 0.65 eV at 300 K. The two states' parabolas cross 0.38 eV up, which is the classical barrier to capture without light. Any error in HSE06's gap passes into these energies. This capture is at the level (+4/+3), 2.50 eV above the valence-band top and 1.90 eV below the conduction-band bottom. That isn't among the levels above, since the state at a charge of +3 misses being stable by 0.37 eV where it comes nearest. In that state, with one unpaired electron and 40% of the atoms' spin on one Te, it has 4 O at 2.03 to 2.16 Å, and 2 Te atoms have moved 0.7 to 0.8 Å away from it.", "At a charge of +4, 0 and −2 at least one starting structure didn't settle, or rearranged the whole cell, and is left out. The search stops at a charge of +4, though the defect has more electrons to lose. So a level may be missing, and the formation energy too high where the Fermi level is low.", "These further numbers aren't settled. A state at a charge of −2 isn't counted, since the whole cell rearranged. If it is counted, then by r²SCAN's own states, at +4, +3, +2, +1, 0, −1 and −2, (0/−2) lies 1.08 eV below the conduction-band bottom.", "The remaining notes are on the crystal's structure and ground state.", "The crystal lies 15 meV per atom above another structure of this formula, a measured one (COD 1520934) in space group P2_12_12_1.", "Another structure of this formula, a measured one (COD 1530871) in space group P4_32_12, lies 14 meV per atom below the crystal."], "on_the_method": {"known_error": "This sort of defect wasn't checked systematically, but donors' levels deeper than 0.1 eV were 0.4 eV from measured ones on average, and anion vacancies' 0.6 eV; formation energies were 0.5 eV off for Schottky and Frenkel pairs, nearly all in halides, and a like calculation of neutral oxygen vacancies was 0.8 eV off."}}, "run_times": {"this_property": ["Our DFT code, r²SCAN single point (6 atoms, 5×5×5 k-mesh): 5 s on 4 vCPUs (AMD EPYC).", "Our DFT code, HSE06 single point with band energies (6 atoms, 75 k-points, bands at 3 k-points): 23 s on 16 vCPUs (AMD EPYC).", "Our DFT code, r²SCAN single point with band energies (6 atoms, 7×7×7 k-mesh, bands at 4 k-points): 8 s on 4 vCPUs (AMD EPYC).", "Our DFT code, r²SCAN DFPT Γ-point phonons, permittivity and Born charges with their ground state (6 atoms, 5×5×5 k-mesh, further k-points of its own for the field's response): 11 s on 16 vCPUs (AMD EPYC).", "pydefect, finite-size charge corrections, 22 runs: 2 s each on 4 vCPUs, summing to 44 s.", "Its runs, timed or not, include those on the perfect crystal, and any on an element, but not those behind its hull of competing phases."]}}